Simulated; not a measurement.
{"formula": "Mg3Pt12Sb", "space_group": "P4/mmm", "property": "optical response and colour of a metal", "method": {"name": "r²SCAN", "program": "dft", "known_error": "In our tests on 21 metals, its reflectance near 633 nm missed the measured one by 4 percentage points in the median, but by 19 to 28 in copper, TiN and AuAl₂, and in an earlier test by 38 in VN."}, "notes": ["The spectrum is that of independent particles, without local fields or spin–orbit coupling. The free electrons' damping isn't calculated, but taken as 0.1 eV. The transitions between bands are smeared by 0.1 eV, and their lifetimes, which would smooth peaks and dips, are left out.", "A reflectance is a flat surface's at normal incidence, and the colour is that of its mirror reflection in daylight. They and ε are means over polarisations. The film is free-standing and has that mean ε, and the sunlight is AM1.5G. The sphere is far smaller than the wavelength, and a value for a range is a mean over photon energy.", "The lowest plasmon is taken as the first energy at which ε₁ rises through zero with an ε₂ under 2, or under 5 if that zero is sharp. The strongest peak of energy loss can lie far higher. Over 8 eV ε₁ often grazes zero, so the plasmon can be many eV wide, and another zero could have counted. Its energy hasn't been tested against measurement."], "values": {"unscreened_plasma_energy_of_free_electrons_eV": 4.04, "least_unscreened_plasma_energy_over_polarisations_eV": 3.07, "polarisation_of_plasmon_and_onset": "across c", "lowest_plasmon_eV": 19.44, "interband_onset_eV": null, "reflectance_percent": {"450 nm": 60, "550 nm": 63, "633 nm": 65, "650 nm": 65}, "permittivity_at_633_nm": {"ε1": -6.0, "ε2": 32}, "interband_ε2": {"0.5 eV": 57, "0.75 eV": 34, "1 eV": 34, "1.25 eV": 34, "1.5 eV": 41, "2 eV": 31, "3 eV": 17, "5 eV": 6.2}, "plasmonic_quality_−ε1/ε2_at_633_nm": 0.18, "colour_CIELAB": {"L*": 83, "a*": 1, "b*": 3, "C*": 3}, "sunlight_absorbed_by_an_opaque_piece_percent": 36, "daylight_through_a_10_nm_film_percent": 16, "width_of_hyperbolic_range_eV": 0.0, "absorption_of_a_small_sphere_in_water_um2_per_um3": {"400 to 700 nm": 12, "700 to 1350 nm": 3.7}, "mean_interband_ε2_from_800_to_2500_nm": 38}, "structure": {"cell": {"a": 3.945, "c": 15.935}, "sites": [["Mg", "1a", 0, 0, 0], ["Mg", "2g", 0, 0, 0.2439], ["Pt", "1c", 0.5, 0.5, 0], ["Pt", "1d", 0.5, 0.5, 0.5], ["Pt", "2h", 0.5, 0.5, 0.2458], ["Pt", "4i", 0, 0.5, 0.1225], ["Pt", "4i", 0, 0.5, 0.3682], ["Sb", "1b", 0, 0, 0.5]], "relaxed_in": "r²SCAN", "starting_structure": "a calculated one from the Alexandria database"}, "ground_state": {"method": "r²SCAN", "program": "dft", "energy_above_hull_meV_per_atom": 20, "magnetic_order": "none"}, "notes_on_the_results": {"notes": ["The free electrons' plasma energy is 4.04 eV (4.5 across c and 3.1 along c). The plasmon is given for light polarised across c, where the crystal conducts best. That polarisation's ε₁ first rises through zero at 1.04 eV, but with an ε₂ of 32 that is too damped to count as a plasmon. The lowest zero that is sharp, or has little loss, is the plasmon at 19.44 eV.", "For light polarised across c, the ε₂ of the transitions between bands is already over 1 at 0.3 eV, the lowest energy that is looked at, so no onset is given. A clear window, in which it stays under 1 just above the plasmon, is looked for only where the plasmon lies under 5 eV.", "The absorption of a small sphere of it in water has no strong, clear peak between 0.5 and 5 eV, but rises to 82 μm² per μm³ by 5 eV. The sphere's plasmon needs ε₁ near −3.5 and a small ε₂.", "From 0.82 eV to 1.03 eV, ε₁ is negative for one polarisation and positive for another, and that is the widest of several such stretches. But to count as hyperbolic it has to be larger in size than ε₂ in both, and no such range is 0.05 eV wide. Within that stretch it comes nearest at 0.89 eV, where ε is −9.3 + 33i across c and 3.3 + 44i along c."]}, "run_times": {"this_property": ["r²SCAN single point with independent-particle optics (16 atoms, 256 k-points, 128-point k-mesh for the optics, 268 bands, k·p interpolation between the k-points): 3.0 min on 4 vCPUs (AMD EPYC)."]}}